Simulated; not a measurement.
{"formula": "C30H24N4", "space_group": "P-1", "property": "effective masses", "method": {"name": "r²SCAN+rVV10 without spin–orbit coupling or phonons, as the bare bands' conductivity masses, averaged over each edge's carriers at 300 K", "program": "The DFT code and BoltzTraP2 26.3.1"}, "notes": ["A carrier's mass is the harmonic mean over directions.", "The distance to the next band is the least at one k-point, among the states within 0.1 eV of the edge.", "A density-of-states mass gives the effective density of states at 300 K, and can lie under the conductivity mass where a band isn't parabolic.", "Values are capped at 50 mₑ. A heavier mass is only rough, and the interpolation's noise can make it far too light.", "Coordinates of k are in the reciprocal axes of the conventional cell."], "caution": "Some of these results are doubtful; see the notes after them.", "values": {"electron_mass_mₑ": 4.2, "electron_masses_by_direction_mₑ": {"along a": 1.4, "at 12° from the normal to the ab plane": "over 50", "at 15° from b": "over 50"}, "electron_density_of_states_mass_mₑ": 7.0, "effective_density_of_conduction_states_at_300_K_per_cm3": 4.7e+20, "conduction_bottom_at": "zone-boundary point k = (0.5, 0.5, 0)", "distance_to_the_next_conduction_band_eV": 1.92, "hole_mass_mₑ": 29, "hole_masses_by_direction_mₑ": {"along a": 10, "at 5° from [01−1]": "over 50", "at 6° from [1−1−1]": "over 50"}, "hole_density_of_states_mass_mₑ": 12, "effective_density_of_valence_states_at_300_K_per_cm3": 9.9e+20, "valence_top_at": "zone-boundary point k = (0.5, 0.5, 0)", "distance_to_the_next_valence_band_eV": 0.76}, "structure": {"cell": {"a": 5.182, "b": 10.574, "c": 11.271, "alpha": 65.96, "beta": 77.13, "gamma": 80.7}, "sites": [["C", "2i", 0.053, 0.2041, 0.2969], ["C", "2i", 0.052, 0.1156, 0.2302], ["C", "2i", 0.0903, 0.5343, 0.3653], ["C", "2i", 0.129, 0.9816, 0.7241], ["C", "2i", 0.1507, 0.4024, 0.5926], ["C", "2i", 0.1272, 0.8055, 0.5914], ["C", "2i", 0.2373, 0.4385, 0.4568], ["C", "2i", 0.2781, 0.3983, 0.8455], ["C", "2i", 0.322, 0.9938, 0.6097], ["C", "2i", 0.3209, 0.904, 0.542], ["C", "2i", 0.3702, 0.2977, 0.7913], ["C", "2i", 0.3753, 0.3923, 0.9531], ["C", "2i", 0.3484, 0.814, 0.0421], ["C", "2i", 0.4345, 0.7116, 0.9908], ["C", "2i", 0.4467, 0.8108, 0.1478], ["H", "2i", 0.1302, 0.0514, 0.7726], ["H", "2i", 0.1375, 0.4834, 0.8019], ["H", "2i", 0.2005, 0.2797, 0.2585], ["H", "2i", 0.1977, 0.1268, 0.1418], ["H", "2i", 0.1262, 0.7397, 0.5386], ["H", "2i", 0.1696, 0.5646, 0.2612], ["H", "2i", 0.2021, 0.8968, -0.0005], ["H", "2i", 0.3004, 0.4712, 0.9932], ["H", "2i", 0.4145, 0.232, 0.6412], ["H", "2i", 0.4274, 0.3932, 0.4225], ["H", "2i", 0.3572, 0.7144, 0.9079], ["H", "2i", 0.3758, 0.8892, 0.1892], ["N", "2i", 0.3031, 0.3004, 0.6789], ["N", "2i", 0.5012, 0.0879, 0.5663]], "relaxed_in": "r²SCAN+rVV10", "starting_structure": "a measured one from the Crystallography Open Database"}, "ground_state": {"method": "r²SCAN+rVV10", "program": "dft", "energy_above_hull_meV_per_atom": 177, "magnetic_order": "none"}, "notes_on_the_results": {"notes": ["Electrons, whose edge lies at the zone-boundary point k = (0.5, 0.5, 0): 1.40 mₑ along a, 510 at 12° from the normal to the ab plane and 1900 at 15° from b, with a harmonic mean of 4.17. Their density-of-states mass, with all bands and valleys, is 7.02 mₑ. At the edge's own wavevector, the next band lies 2.02 eV higher. Among the states within 0.1 eV of the edge, that vertical distance falls to about 1.92 eV.", "Holes, whose edge lies at the zone-boundary point k = (0.5, 0.5, 0): 10.5 mₑ along a, 150 at 5° from [01−1] and 650 at 6° from [1−1−1], with a harmonic mean of 29.0. Their density-of-states mass, with all bands and valleys, is 11.6 mₑ. At the edge's own wavevector, the next band lies 0.80 eV lower. Among the states within 0.1 eV of the edge, that vertical distance falls to about 0.76 eV.", "The gap of these bands, 0.45 eV, is well under HSE06's with spin–orbit coupling, 1.10, so their edges may be other states than the real ones, or have other shapes.", "The remaining notes are on the crystal's structure and ground state.", "Its volume ends 7% smaller than in the measured structure from which it began. The calculation leaves out thermal and zero-point expansion.", "In r²SCAN+rVV10, a gap as narrow as this crystal's is often half the real one, or less."], "on_the_method": {"known_error": "We have no test on crystals of molecules or on bands as narrow as its electrons' and holes', whose masses depend strongly on the functional, and whose real carriers often hop as small polarons."}}, "run_times": {"this_property": ["r²SCAN+rVV10 single point with band energies, 6 runs (58 atoms, 48 k-points): from 16 s (bands at 1 k-point) to 72 s (bands at 320 k-points) on 16 vCPUs, summing to 3.6 min.", "BoltzTraP2, band interpolation and Boltzmann transport (58 atoms, 2 bands, 496 irreducible k-points): 5 s on 4 vCPUs (Intel Xeon).", "Together these used 58 vCPU-minutes."]}}